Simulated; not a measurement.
{"formula": "Ti2AgZn3", "space_group": "P4/mmm", "property": "magnetic ground state among collinear orders", "method": {"name": "r²SCAN", "program": "dft", "known_error": "On metals with no moment on V to Ni or in an f shell in our tests, it told rightly whether a magnet has a net moment or is an antiferromagnet in 4 of 7, gave moments to 7 of 18 that have no magnetic order, and made weak magnets' moments several times too large. Its competing phases and elements may have used any of our builds. Put on one zero, their energies agreed within 0.13 meV per atom in nine of ten, but about one magnetic run in fifty ended in another state."}, "notes": ["The moments are spins alone, and a site's is that within a sphere whose radius is about 0.4 of its atom's shortest bond.", "r²SCAN can give a metal moments that are too large, or that the real one lacks, and can choose the wrong order."], "caution": "Some of these results are doubtful; see the notes after them.", "values": {"magnetic_order": "antiferromagnetic", "kind_of_order_is_decided_in_this_method": false, "net_moment_μB_per_formula_unit": 0.0, "site_moments_μB": {"Ti": [0.78, -0.78]}, "list_of_orders": [{"order": "the ground state's order (spins opposed in none of the Ti–Ti pairs at 2.83 Å, all at 3.89 Å and all at 7.73 Å)", "energy_meV_per_magnetic_atom": -4.5}, {"order": "spins opposed in none of the Ti–Ti pairs at 2.83 Å, none at 3.89 Å and all at 7.73 Å", "energy_meV_per_magnetic_atom": -1.9}, {"order": "spins opposed in none of the Ti–Ti pairs at 2.83 Å, all at 3.89 Å and none at 7.73 Å", "energy_meV_per_magnetic_atom": -1.0}, {"order": "parallel spins", "energy_meV_per_magnetic_atom": 0}, {"order": "spins opposed in all of the Ti–Ti pairs at 2.83 Å, none at 3.89 Å and all at 7.73 Å (0.3 μB on Ti)", "energy_meV_per_magnetic_atom": 96}]}, "structure": {"cell": {"a": 2.823, "c": 11.633}, "sites": [["Ti", "2g", 0, 0, 0.3328], ["Ag", "1a", 0, 0, 0], ["Zn", "1d", 0.5, 0.5, 0.5], ["Zn", "2h", 0.5, 0.5, 0.1657]], "relaxed_in": "r²SCAN", "starting_structure": "a calculated one from the Alexandria database"}, "ground_state": {"method": "r²SCAN", "program": "dft", "energy_above_hull_meV_per_atom": 42}, "notes_on_the_results": {"notes": ["By their coarse meshes of k-points, the list's energies can be several meV off.", "The magnetic order is undecided, since the lowest states are too close to rank with confidence. One of them has a net moment of 1.9 μB per formula unit, and the values are for another. Spins are parallel out to 2.82 Å, and opposed in all of the Ti–Ti pairs at 3.89 Å and in none at 3.99 Å. The spins form alternating (001) layers, 3.9 to 7.7 Å apart.", "This is the lowest state found from 15 collinear starts. The list's distances and energies, per Ti, are from rougher runs with fewer k-points, on the structure relaxed from parallel spins. With the two compared states relaxed and with the full k-points, this state lies 1.2 meV per Ti below parallel spins. The list leaves out further states, from +8.8 up."]}}